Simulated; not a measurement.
{"step": "SiF3I* → SiF2I* + F*", "face": "NiSi(111)", "about": "Part of a network of reactions for the thermal atomic layer deposition of NiSi on itself. The slab was cut from the crystal at rev-vdW-DF2's lattice (a = 5.156, b = 3.364, c = 5.600 Å), and is 8.2 Å thick, with its lowest 57% of atoms held and Ni and Si outermost. In rev-vdW-DF2 it had the lowest surface energy, by only 1 to 3%, of 39 endings of 9 low-index faces that aren't polar, each in its smallest cell, at chemical potentials midway between those of the film's equilibria with its two neighbouring solids. In rev-vdW-DF2's tests of this slab with Cl, CO and an adatom, a finer k-mesh than the energies' moved an energy of adsorption by up to 0.01 eV (0.8%), a wider cell (where the site was the same) by 0.009 eV (0.7%), and more held layers by 0.03 eV (2.3%), where the percentages are of those energies' mean size.", "method": "Plane-wave PAW DFT in our DFT code. rev-vdW-DF2 made the structures and vibrations, from starts that learned potentials proposed, and r²SCAN+rVV10, optB88-vdW and RPBE are single points on those structures. optB88-vdW is close kin to rev-vdW-DF2, so their agreement shows little, and RPBE has no dispersion, so it binds large fragments too weakly. A star marks what is adsorbed. Each fragment is alone in its cell on a clean face, where a film that grows is crowded and rough. Energies are electronic, with no zero-point energy unless they say so. The slab is Ni42Si48, with its lowest 51 atoms held, in a cell of 1.16 nm² by 27.5 Å, with a dipole correction. Its k-mesh is 2×2 shifted for structures and 3×3 shifted for energies, which are extrapolated from a Gaussian smearing of 0.2 eV. Each energy had a search for lower electronic states. rev-vdW-DF2's also tested for a magnet, and the other methods have spin only where it found one. Wavenumbers are with the slab held still, so by the reduced mass the stretch of a bond to one of its atoms is too low, by up to about half where that atom is much the lighter. Reactants and products are each at their lowest found, and apart, from runs that aren't among those timed here. For a metal complex that any cycle doses, a whole silane, H2, O2, O3 and N2O, that is only among the forms in which it lands from the gas. Free molecules and solids were relaxed in rev-vdW-DF2 too, in cells and meshes of their own, and each method has one cutoff for them and the slab. Atoms count as bonded within 1.22 times the sum of their covalent radii plus 0.1 Å, and hollows of different stacking aren't told apart.", "search": "The learned potential PET-MAD began 36 scans and 80 guesses with the bonds half made, and refined the lowest. Another learned potential climbed from 32 copies of the lowest tops. DFT tried 3 of the lowest paths, and a lower one may exist. Moves between sites and conformers are taken to be faster than the step. One calculator jumped between all these structures, which is the likely cause of any warning on its trajectory's energy.", "known_errors": ["Against 15 barriers of small molecules on Ru, Rh, Ir and NiAl, derived from measurements (three are those of functionals that match molecular beams, one of them RPBE), the mean absolute error was 0.41 eV (46% of the mean size) in rev-vdW-DF2, 0.50 (55%) in r²SCAN+rVV10, 0.35 (39%) in optB88-vdW and 0.16 (18%) in RPBE. On average rev-vdW-DF2 put the 7 from the gas 0.56 eV (77%) too low, the 5 splittings on the surface 0.29 eV (31%) too low and the 3 recombinations 0.28 eV (22%) too high. In rev-vdW-DF2, 29 differences between them of over 0.2 eV (0.87 on average) were 58% off, and 86% had the right sign. So rev-vdW-DF2 missed our pass mark (0.2 eV and 25%, with differences under 50% off and 85% right in sign). RPBE met it. Trends between faces are barely tested. No measured case had a halogen, a precursor or a large ligand, or was on Mo or a silicide.", "A random 162 steps were searched again on PET-MAD alone, about three times as hard and from another seed. In rev-vdW-DF2 its top was over 0.1 eV lower (about 14% of a typical barrier) in 24, and that much higher in 11. Only 10 of the lower ones were converged saddles that lead to the products, and those were at most 0.5 eV lower.", "As a test of the program alone, VASP made r²SCAN+rVV10 single points on the same structures for 1099 steps of smaller fragments without spin. Its barriers differed from our DFT code's by a mean 0.004 eV (0.6% of their mean size), and by at most 0.03."], "outcome": "On the lowest proposed path DFT couldn't converge this step's saddle, so the barrier is only an estimate, which may be too high or too low. The top is no stationary point: DFT relaxed it with its reacting coordinates held where PET-MAD's path was highest, and with springs on any other bond within the adsorbate that was about to part. ", "reaction_energy_eV": {"rev-vdW-DF2": -1.28, "r²SCAN+rVV10": -1.43, "optB88-vdW": -1.22, "RPBE": -1.02, "range": "0.41 eV, 33% of their mean size (0.21 eV without RPBE)", "signs": "agree"}, "in_rev-vdW-DF2": {"apart": {"SiF3I*": "no bond to the slab", "F*": "F to 1 Si", "SiF2I*": "Si to 1 Ni; I to 1 Si"}, "at_the_top": {"bonds_to_the_slab_Å": {"Si2–Ni(s)": [2.33], "F3–Si(s)": [1.86], "I5–Si(s)": [2.68]}, "own_bonds_Å": {"F1–Si2": 1.61, "Si2–F3": 1.87, "Si2–F4": 1.65, "Si2–I5": 2.75}, "bader_charge_e": -0.7, "bader_charges_e": {"F1": -0.83, "Si2": 2.23, "F3": -0.91, "F4": -0.86, "I5": -0.33}, "work_function_eV": {"clean": 4.92, "with_it": 5.25}, "d_band_centre_of_the_bonded_atoms_when_clean_eV": -1.9, "largest_move_of_a_slab_atom_Å": 0.17, "wavenumbers_cm-1": "29 43 56 65 92 129 155 159 181 269 338 377 434 737 831", "structure_Å": "F1 0.00 0.00 3.28; Si2 -0.32 -0.86 1.96; F3 -1.60 0.46 1.64; F4 0.61 -2.14 2.41; I5 -2.52 -2.43 2.47; Ni(s) -0.01 -1.00 -0.35; Si(s) -1.55 0.83 -0.18; Si(s) -1.61 -2.61 -0.05"}}, "notes": ["SiF3I* is taken as it lands from the gas, with no full bond from its Si to the slab. A form with one may be much lower, and may be the one in which it lands on another face.", "In RPBE the reactant lies above the free molecule at this structure, so that method's rates here mean little."], "run_times": ["a search for a fragment's poses with the learned potential PET-MAD (95 atoms): 1,599 s on 16 vCPUs (Intel Xeon).", "a search for a step's saddles with the learned potential PET-MAD (95 atoms): 4,276 s on 16 vCPUs (AMD EPYC).", "rev-vdW-DF2 search for a saddle and its ends in our DFT code, with the learned potential PET-MAD choosing the steps (95 atoms): 8,859 s on 16 vCPUs (Intel Xeon).", "rev-vdW-DF2 relaxation of a slab in our DFT code (90 atoms): 40 s on 16 vCPUs (AMD EPYC).", "rev-vdW-DF2 single point on a slab in our DFT code, with a search for lower electronic states, 3 runs (90 to 95 atoms): 25 to 468 s each on 16 vCPUs (AMD EPYC, Intel Xeon).", "r²SCAN+rVV10 single point on a slab in our DFT code, with a search for lower electronic states, 2 runs (90 to 95 atoms): 152 to 171 s each on 16 vCPUs (AMD EPYC).", "optB88-vdW single point on a slab in our DFT code, with a search for lower electronic states, 2 runs (90 to 95 atoms): 38 to 299 s each on 16 vCPUs (AMD EPYC, Intel Xeon).", "RPBE single point on a slab in our DFT code, with a search for lower electronic states, 2 runs (90 to 95 atoms): 40 to 102 s each on 16 vCPUs (AMD EPYC, Intel Xeon).", "searches for saddles and their ends with a learned potential, and not DFT (95 atoms): 22 s on one shared H100.", "rev-vdW-DF2 force constants of an adsorbate by finite differences in our DFT code (95 atoms): 1,061 s on 16 vCPUs (Intel Xeon)."]}